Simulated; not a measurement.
{"formula": "Sc3TeCl7", "space_group": "P3m1", "property": "band gap", "method": {"name": "HSE06, without phonons or spin–orbit coupling, but for the values that name the coupling", "program": "dft", "known_error": "In our tests on 150 semiconductors to which it gave 1 to 4 eV, HSE06 missed the measured gap by 0.3 eV on average, and was up to about 1 eV too narrow in ionic ones."}, "notes": ["The change that spin–orbit coupling makes to the gap is from HSE06 made self-consistent with it.", "In our tests on 16 gaps under 4 eV, HSE06 with the coupling was 0.2 eV narrower than measured on average, and it can be 1 eV narrower in an ionic crystal."], "structure": {"cell": {"a": 7.48, "c": 6.266}, "sites": [["Sc", "3d", 0.1641, 0.8359, 0], ["Te", "1a", 0, 0, 0.2919], ["Cl", "1b", "1/3", "2/3", 0.7613], ["Cl", "3d", 0.4903, 0.5097, 0.2095], ["Cl", "3d", 0.8406, 0.1594, 0.7814]], "relaxed_in": "r²SCAN+rVV10", "starting_structure": "a calculated one from the Alexandria database"}, "values": {"band_gap_eV": 3.2, "gap_type": "indirect, but nearly direct", "valence_top_at": "A", "conduction_bottom_at": "Γ", "least_direct_gap_eV": 3.22, "least_direct_gap_at": "A", "band_gap_with_spin_orbit_eV": 3.01, "least_direct_gap_with_spin_orbit_eV": 3.03}, "ground_state": {"method": "r²SCAN+rVV10", "program": "dft", "energy_above_hull_meV_per_atom": 39, "band_gap_eV": 2.46, "band_gap_with_spin_orbit_eV": 2.28, "magnetic_order": "none"}, "run_times": {"this_property": ["HSE06 single point with band energies (11 atoms, 36 k-points, bands at 3 k-points): 30 s on 16 vCPUs (Intel Xeon).", "HSE06 single point (11 atoms, 18 k-points): 15 s on 16 vCPUs (Intel Xeon).", "HSE06+SOC single point (11 atoms, 18 k-points): 31 s on 16 vCPUs (AMD EPYC).", "Together these used 20 vCPU-minutes."]}}